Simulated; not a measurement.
{"molecule": "ZnCl2(NMe3)", "what": "The cross section and rate for the ionisation of dichloro(trimethylamine)zinc by electrons, with its polarisability, in the gas", "formula": "C3H9Cl2NZn", "ligands": {"NMe3": "trimethylamine"}, "about": "Each species is calculated as one molecule in vacuum, in its lowest form found. Molecules are chosen to fill series, and some have never been made.", "series": ["The ions of MCl2(NMe3), in the gas", "The ions of Zn(NMe3)X2, in the gas", "The ions of ZnCl2L (L neutral), in the gas"], "method": {"structure": "The lowest form found of the neutral, a singlet, from starts that the learned potential OrbMol-v2 proposed. It was relaxed in ωB97X-D3(BJ), in PySCF.", "cross_section": "The binary-encounter-Bethe (BEB) model of Kim and Rudd (Phys. Rev. A 50, 3954), a formula with no fitted constant, on the binding and kinetic energies of Hartree–Fock orbitals from PySCF 2.15.1. Those are in def2-TZVP. The level with the largest share (58%) of the orbital that ωB97X-D3(BJ)'s ion lacks is moved to ωB97M-V's vertical ionisation energy, as is any that lies above that, and the others keep Hartree–Fock's energies, which are often too deep. The rates depend strongly on those levels, so they're rougher than the peak. It's the total over all the ions that a collision gives, but leaves out excitation followed by autoionisation. Orbitals of like energies are listed together. Atoms beyond Ne have that basis uncontracted, and SBKJC core potentials, after Huo and Kim (Chem. Phys. Lett. 319, 576). Ionisation from those cores is left out.", "on_G₀W₀'s_levels": "The same sum, on ωB97X-D3(BJ)'s orbitals in that basis, with their binding energies from PySCF's G₀W₀ (density-fitted, by analytic continuation), and with no level moved. Each estimates a band of the photoelectron spectrum, without spin–orbit coupling, though beyond about 20 eV a real band often breaks up into satellites. Levels that DFT puts deeper than 40 eV only keep DFT's energies, and are marked so. A level's make-up is Löwdin's, in the free atoms' orbitals.", "dipole_and_polarisability": "ωB97M-V without its VV10 term, in PySCF, with all electrons in x2c-TZVPPall and diffuse functions. The polarisability is the electronic part alone, from the dipole in small static fields."}, "checks_against_measurements": ["On 13 measured peak cross sections of main-group molecules (etchants, CO2 and halides of Si, Ga, Ge and Sn), BEB on Hartree–Fock's levels is off by a mean of 1.54 Å² (20.6%), and it misses the limits that were set beforehand (20% in values, 50% in their differences, and 85% of those with the right sign). Its mean signed error is -9.8%, and its largest is 3.71 Å². Its differences between related molecules are 38% off, and 10 of the 11 that are clearly not zero have the right sign. On those 13, BEB on G₀W₀'s levels is off by 22.7%, and misses the limits too. On 7 more (alcohols, oxides of nitrogen and C2H2), which are too few to judge, the two are off by 12.5% and 20.6%, or 16.1% and 19.5% with a rough value for SiMe4.", "The rates, and the cross sections away from the peak, aren't checked.", "On 240 measured photoelectron bands up to 20 eV, of 50 small closed-shell molecules with no metal (matched in order), G₀W₀ is off by a mean of 0.24 eV (1.6%) and at most 1.0 eV, which passes the limit of 3% that was set beforehand. On 58 measured first bands of closed shells, many with heavy atoms, G₀W₀ is off by a mean of 0.15 eV (1.3%) and at most 0.5 eV, which passes the limit of 3% that was set beforehand. Radicals' aren't checked.", "On 16 measured polarisabilities (of hydrides, halides, three metallocenes and OsO4), ωB97M-V is off by a mean of 0.31 Å³ (3.6%), which passes the limit of 6% that was set beforehand, as do its trends. It had no case like this one, so this counts as unchecked."], "vertical_ionisation_energy_eV": {"ωB97M-V": 10.19, "PBE0-D3(BJ)": 9.74, "r²SCAN-D4": 9.41, "B2GP-PLYP-D3(BJ)": 10.13}, "Hartree–Fock_orbitals_[binding_eV,kinetic_eV,electrons]": [[11.3, 31.4, 2], [11.3, 35.8, 2, "moved to the ionisation energy"], [11.4, 27.3, 2], [11.7, 22.3, 2], [12.2, 34.5, 2], [12.3, 26.7, 2], [13.7, 29.8, 2], [15.0, 35.3, 4], [15.3, 29.7, 2], [16.2, 28.6, 4], [18.4, 33.0, 4], [19.2, 37.4, 2], [22.2, 285.0, 10], [23.6, 70.1, 2], [27.2, 37.3, 4], [28.0, 17.9, 2], [28.2, 22.4, 2], [35.1, 46.6, 2], [106.7, 151.0, 6], [158.9, 79.1, 2], [307.2, 435.9, 6], [425.5, 601.9, 2]], "BEB_cross_section_Å²": {"12 eV": 0.382, "15 eV": 2.23, "20 eV": 6.12, "30 eV": 12.0, "50 eV": 17.3, "70 eV": 18.5, "100 eV": 18.2, "200 eV": 14.8, "500 eV": 8.95, "1000 eV": 5.54}, "its_peak": {"eV": 78, "Å²": 18.6}, "BEB_rate_coefficient_for_Maxwellian_electrons_m³_per_s": {"kT = 2 eV": {"value": 3.3e-16, "with_the_methods'_highest_and_lowest_ionisation_energies": [3.3e-16, 3.9e-16]}, "kT = 3 eV": {"value": 3e-15, "with_the_methods'_highest_and_lowest_ionisation_energies": [3e-15, 3.3e-15]}, "kT = 5 eV": {"value": 2.2e-14, "with_the_methods'_highest_and_lowest_ionisation_energies": [2.2e-14, 2.3e-14]}, "kT = 10 eV": {"value": 1.2e-13, "with_the_methods'_highest_and_lowest_ionisation_energies": [1.2e-13, 1.2e-13]}}, "on_G₀W₀'s_levels": {"G₀W₀_levels_[binding_eV,kinetic_eV,electrons,make-up]": [[10.5, 52.4, 2, "66% Cl 3p, 20% N 2p"], [10.7, 33.6, 4, "96% Cl 3p"], [11.1, 23.1, 2, "97% Cl 3p"], [11.4, 34.0, 2, "55% Cl 3p, 25% N 2p"], [11.7, 29.8, 2, "95% Cl 3p"], [13.0, 36.9, 2, "50% Cl 3p"], [14.2, 35.3, 4, "52% C 2p, 30% H 1s"], [14.5, 31.0, 2, "57% C 2p, 39% H 1s"], [15.3, 32.5, 4, "58% C 2p, 34% H 1s"], [17.0, 149.5, 4, "43% Zn 3d, 29% C 2p"], [17.0, 220.1, 2, "69% Zn 3d"], [17.3, 284.6, 4, "94% Zn 3d"], [17.5, 167.3, 2, "51% Zn 3d, 22% C 2p"], [17.5, 189.5, 2, "59% Zn 3d"], [18.0, 88.9, 2, "32% C 2p, 25% N 2p"], [21.2, 41.9, 2, "35% H 1s, 24% C 2s"], [23.7, 17.7, 4, "90% Cl 3s"], [24.1, 37.8, 4, "45% C 2s, 28% H 1s"], [30.1, 47.4, 2, "45% N 2s, 25% C 2s"], [90.8, 150.4, 6, "100% Zn 3p", "DFT's"], [138.1, 78.7, 2, "100% Zn 3s", "DFT's"], [281.1, 435.5, 6, "99% C 1s", "DFT's"], [394.4, 601.5, 2, "100% N 1s", "DFT's"]], "BEB_cross_section_Å²": {"12 eV": 0.623, "15 eV": 2.73, "20 eV": 6.96, "30 eV": 13.2, "50 eV": 18.6, "70 eV": 19.9, "100 eV": 19.7, "200 eV": 16.1, "500 eV": 9.9, "1000 eV": 6.16}, "its_peak": {"eV": 78, "Å²": 20.0}, "BEB_rate_coefficient_for_Maxwellian_electrons_m³_per_s": {"kT = 2 eV": 4e-16, "kT = 3 eV": 3.6e-15, "kT = 5 eV": 2.5e-14, "kT = 10 eV": 1.3e-13}, "agreement": "Its first level, at 10.47 eV, is 3% above ωB97M-V's vertical ionisation energy. Its peak is 8% above that on Hartree–Fock's levels, and its rate at kT = 3 eV is 19% above theirs."}, "in_ωB97M-V": {"dipole_moment_D": 6.49, "mean_polarisability_Å³": 14.7}, "atoms_in_ωB97X-D3(BJ)_Å": "Zn 0.000 0.000 0.000; Cl 0.224 -1.672 1.326; Cl -1.450 1.338 -0.864; C 1.774 0.382 -2.256; N 1.863 0.563 -0.795; C 2.073 1.988 -0.476; C 2.951 -0.258 -0.237; H 2.710 0.705 -2.747; H 1.602 -0.680 -2.485; H 0.933 0.972 -2.645; H 3.016 2.352 -0.921; H 2.123 2.116 0.615; H 1.230 2.575 -0.865; H 2.981 -0.138 0.854; H 3.923 0.041 -0.669; H 2.761 -1.318 -0.454", "run_times": ["ωB97X-D3(BJ) relaxations of a neutral species, with its vibrations, and its single points in four functionals and with spin–orbit coupling, and its ions at that structure, its Hartree–Fock orbitals and its dipole in small fields, in PySCF (16 atoms): 689 s on 8 vCPUs (AMD EPYC).", "ωB97X-D3(BJ) single points of a neutral and its cation, with the neutral's Hartree–Fock orbitals and G0W0 levels, in PySCF (16 atoms): 286 s on 8 vCPUs (AMD EPYC)."]}